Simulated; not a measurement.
{"formula": "Ba2AmTaO6", "space_group": "R-3", "property": "relaxed structure and formation energy", "method": {"name": "r²SCAN", "program": "dft", "known_error": "On compounds of Pa to Cm in our tests, with or without rVV10, it missed over 50 measured formation enthalpies by 0.07 to 0.08 eV per atom and 147 volumes by 2.2% on average."}, "notes": ["DFT took every step of the relaxation. No distortion of lower symmetry was looked for, except any that an order of spins or orbitals brings, so the crystal may be unstable against one.", "The values with spin–orbit coupling rest on a further run, with no atom moved and the spins started along c. All the others leave it out. With Pa to Cm we haven't tested the coupling's effect on the formation energy against measurement, and it can differ much between functionals and between programs.", "The hull is built from a list of measured and predicted phases of these elements, in the same method. Most of those were relaxed by a learned potential and then loosely by DFT, which in a few left the potential's cell as it was.", "In our tests the cohesive energies of 22 transition metals missed by 0.4 eV per atom on average, and a compound carries its elements' errors in proportion.", "In our tests the cohesive energies of Th to Cm missed by up to 1 eV per atom.", "The density takes Am's mass number as 243.", "The formation energy is relative to bcc Ba, distorted double hcp Am (antiferromagnetic in r²SCAN, unlike the real metal), bcc Ta and O₂ molecules.", "Nearly all the compounds of Am from which the hull is built are copies of like elements' compounds, so a missing competing phase is likelier than usual.", "A partly filled 5f shell has several states in r²SCAN, and a calculation can end in one that is up to 0.1 eV per atom above the lowest, with another gap and another ranking of the magnetic orders. In our tests against measurement, r²SCAN bound trivalent americium too weakly, by about 0.8 eV for each Am atom, and tetravalent by 0.4. So it can make americium divalent where it really isn't.", "The moments on americium are the spins alone, without the orbital moment. In trivalent americium, the usual kind, the orbital moment cancels the spin, so americium may really have no moment.", "Americium has no stable isotope, so this crystal is radioactive.", "Its two gaps alone don't show whether spin–orbit coupling has inverted the bands.", "With spin–orbit coupling a gap in r²SCAN is usually too narrow, unless the bands are inverted, so it needn't be nearer the real one than the gap without.", "r²SCAN can choose the wrong magnetic order, or give one to a crystal that really has none."], "caution": "Some of these results are doubtful; see the notes after them.", "values": {"formation_energy_eV_per_atom": -3.263, "energy_above_hull_meV_per_atom": 0, "cohesive_energy_eV_per_atom": 6.4, "band_gap_eV": 0.56, "gap_is_direct": false, "least_direct_gap_eV": 0.75, "density_g_per_cm3": 8.41, "volume_Å3_per_atom": 15.69, "magnetic_order": "ferromagnetic", "kind_of_order_is_decided_in_this_method": false, "net_moment_μB_per_formula_unit": 6.0, "formation_energy_with_spin_orbit_eV_per_atom": -3.28, "band_gap_with_spin_orbit_eV": 0.35, "dimensions_of_bonding": 3, "is_polar": false, "nearest_neighbours_Å": {"Ta–O": 2.0, "Am–O": 2.33, "Ba–O": 2.75}, "neighbours": {"Ba": "12 O at 2.75 to 3.36 Å [distorted BaO₁₂ cuboctahedron]", "Am": "6 O at 2.33 Å [AmO₆ octahedron]", "Ta": "6 O at 2.00 Å [TaO₆ octahedron]", "O": "1 Ta at 2.00 Å, 1 Am at 2.33 Å and 4 Ba at 2.75 to 3.36 Å"}, "shortest_distances_of_other_pairs_Å": {"Ba–Ta": 3.62, "Ba–Am": 3.68}, "lowest_mixture_of_other_formulas": [{"formula": "Ba4Ta2O9", "space_group": "P6_3/m", "share_of_atoms": 0.75, "formation_energy_eV_per_atom": -3.232, "structure_is_from": "the Materials Project"}, {"formula": "Am2O3", "space_group": "Ia-3", "share_of_atoms": 0.25, "formation_energy_eV_per_atom": -3.215}], "energy_above_that_mixture_meV_per_atom": -35}, "structure": {"cell": {"a": 6.101, "c": 14.606}, "sites": [["Ba", "6c", 0, 0, 0.2521], ["Am", "3a", 0, 0, 0], ["Ta", "3b", 0, 0, 0.5], ["O", "18f", 0.0298, 0.4643, 0.2457]], "relaxed_in": "r²SCAN", "before_relaxation": {"source": "a guess, made by putting other elements into another crystal's structure, with its cell estimated from like compounds, by learned potentials and a fit to DFT's volumes", "space_group": "R-3", "cell": {"a": 6.085, "c": 14.704}, "sites": [["Ba", "6c", 0, 0, 0.2512], ["Am", "3a", 0, 0, 0], ["Ta", "3b", 0, 0, 0.5], ["O", "18f", 0.0257, 0.4697, 0.2451]]}}, "notes_on_the_results": {"notes": ["Through its 12 O, Ba shares faces with 6 Ba, 4 Am and 4 Ta, and corners with 12 Ba. Through its 6 O, Am shares faces with 8 Ba, and corners with 6 Ta. Through its 6 O, Ta shares faces with 8 Ba, and corners with 6 Am.", "Another structure of this formula, one built by analogy with a form of Ba₂CeTaO₆, in space group C2/m, lies 1 meV per atom above the crystal, which counts as a tie, and has nearly the same volume.", "The relaxed crystal is itself among the listed phases, one built by analogy with a form of Ba₂LaTaO₆.", "The magnetic order is undecided, since the lowest states are too close to rank with confidence.", "The band gap is indirect, from the zone-boundary point k = (0, 0.5, 1) to the zone-boundary point k = (0, 0, 1.5). Both edges of the gap belong to the majority spin. The least direct gap within one spin lies at a point near k = (0.42, −0.08, 0.02). r²SCAN puts the filled 5f levels of americium too high and the empty ones too low, so the real gap may be much wider than r²SCAN's, as it was by 1.5 to 2 eV in our tests of three dioxides. Here k is in the reciprocal axes of the conventional cell."]}, "run_times": {"relaxation_and_ground_state": ["r²SCAN single point, 4 runs (10 atoms, spin-polarised): from 20 s (4×4×4 k-mesh) to 26 s (128 k-points, light settings) on 4 vCPUs, summing to 90 s.", "r²SCAN single point, 4 runs (20 atoms, spin-polarised): from 14 s (64 k-points, light settings) to 79 s (108 k-points) on 16 vCPUs, summing to 2.3 min.", "r²SCAN relaxation (10 atoms, 5×5×5 k-mesh, spin-polarised, 7 steps): 63 s on 16 vCPUs (Intel Xeon).", "r²SCAN single point with band energies, 3 runs (10 atoms, 6×6×6 k-mesh, spin-polarised): from 12 s (bands at 58 k-points) to 22 s (bands at 146 k-points) on 16 vCPUs (Intel Xeon), summing to 48 s.", "r²SCAN single point with band energies (10 atoms, 4×4×4 k-mesh, bands at 14 k-points, spin-polarised): 27 s on 4 vCPUs (Intel Xeon).", "r²SCAN+SOC single point with band energies, 2 runs (10 atoms, 4×4×4 k-mesh): 41 s (bands at 14 k-points) and 2.3 min (with a search for the band edges over many further k-points) on 16 vCPUs (Intel Xeon).", "Together these used 2.0 vCPU-hours."]}}